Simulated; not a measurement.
{"formula": "C8H7KO2S", "space_group": "P2_1/c", "property": "band gap under pressure", "method": {"name": "r²SCAN+rVV10, from cells of slightly less and more volume with the shape and atoms relaxed, at 0 K", "program": "dft", "known_error": "In our tests of r²SCAN on nine mostly stiff crystals without moments, the gap's dE/d ln V was on average 1.0 eV from the measured one and its dE/dP 7 meV per GPa, though a soft crystal's error per GPa can be many times that."}, "notes": ["Its molecules, chains or layers are only weakly bound to one another, so the modulus, and any slope per GPa, is rough.", "The remaining notes are on the crystal's structure and ground state.", "The gap in r²SCAN+rVV10 is typically 20 to 30% too narrow, by our tests."], "caution": "Some of these results are doubtful; see the notes after them.", "values": {"gap_slope_with_pressure_meV_per_GPa": -26.2, "gap_slope_with_log_volume_eV": 0.38, "least_direct_gap_slope_with_log_volume_eV": 0.33, "hydrostatic_bulk_modulus_GPa": 14.7}, "structure": {"cell": {"a": 14.976, "b": 6.944, "c": 8.187, "beta": 99.66}, "sites": [["K", "4e", 0.0609, 0.1117, 0.3023], ["H", "4e", 0.2411, 0.1126, 0.1519], ["H", "4e", 0.2604, 0.6414, 0.42], ["H", "4e", 0.3334, 0.5395, 0.7331], ["H", "4e", 0.3361, 0.2119, 0.2863], ["H", "4e", 0.4288, 0.6117, 0.4808], ["H", "4e", 0.4285, 0.0721, 0.4807], ["H", "4e", 0.5116, 0.504, 0.2582], ["C", "4e", 0.1495, 0.5791, 0.1306], ["C", "4e", 0.2508, 0.5606, 0.1667], ["C", "4e", 0.2933, 0.0852, 0.2587], ["C", "4e", 0.2983, 0.5967, 0.3246], ["C", "4e", 0.2979, 0.0017, 0.5421], ["C", "4e", 0.3923, 0.5782, 0.3583], ["C", "4e", 0.3918, 0.0221, 0.5756], ["C", "4e", 0.4385, 0.5195, 0.2335], ["O", "4e", 0.1034, 0.0613, 0.6615], ["O", "4e", 0.2465, 0.0426, 0.3929], ["S", "4e", 0.1057, 0.7093, 0.5422]], "relaxed_in": "r²SCAN+rVV10", "starting_structure": "a measured one from the Crystallography Open Database"}, "ground_state": {"method": "r²SCAN+rVV10", "program": "dft", "energy_above_hull_meV_per_atom": 198, "band_gap_eV": 3.41, "magnetic_order": "none"}, "notes_on_the_results": {"notes": ["With 2% less and more volume (steps of 0.02 in ln V), and the shape and atoms relaxed, the pressure changes by +0.32 and −0.27 GPa, which is a bulk modulus of 14.7 GPa. Each 1% of volume changes a by 0.24%, b by 0.42% and c by 0.32%, and the angles too.", "The r²SCAN+rVV10 gap changes by −7 meV when squeezed and by +8 meV when stretched, so dE/d ln V is 0.38 eV and dE/dP is −26.2 meV per GPa.", "The least direct gap changes by −6 meV when squeezed and by +7 meV when stretched, so its dE/d ln V is 0.33 eV and its dE/dP is −22.6 meV per GPa.", "A slope of under 1 eV in the volume is within the method's error, so even its sign is unsure.", "The remaining notes are on the crystal's structure and ground state.", "Its volume ends 6% smaller than in the measured structure from which it began. The calculation leaves out thermal and zero-point expansion."]}, "run_times": {"this_property": ["r²SCAN+rVV10 relaxation in a fixed cell, 9 runs (76 atoms, 48 k-points): from 30 s (1 step) to 91 s (9 steps) on 16 vCPUs, summing to 9.0 min.", "r²SCAN+rVV10 single point with band energies, 3 runs (76 atoms, 12 k-points): from 17 s (bands at 24 k-points) to 28 s (bands at 26 k-points) on 16 vCPUs, summing to 67 s.", "Together these used 2.7 vCPU-hours."]}}